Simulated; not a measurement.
{"formula": "LiBaBO3", "space_group": "P2_1/c", "property": "band gap", "method": {"name": "HSE06, without phonons or spin–orbit coupling, but for the values that name the coupling", "program": "dft"}, "notes": ["Coordinates of k are in the reciprocal axes of the conventional cell."], "values": {"band_gap_eV": 6.15, "gap_type": "direct", "valence_top_at": "zone-boundary point k = (0.5, 0, 0)", "conduction_bottom_at": "zone-boundary point k = (0.5, 0, 0)", "least_direct_gap_eV": 6.15, "band_gap_with_spin_orbit_eV": 6.15}, "structure": {"cell": {"a": 6.479, "b": 7.114, "c": 7.414, "beta": 117.75}, "sites": [["Li", "4e", 0.0957, 0.071, 0.1974], ["Ba", "4e", 0.3239, 0.6394, 0.1644], ["B", "4e", 0.2104, 0.1635, 0.9172], ["O", "4e", 0.0136, 0.1624, 0.7277], ["O", "4e", 0.2566, 0.0054, 0.0381], ["O", "4e", 0.354, 0.1818, 0.4758]], "relaxed_in": "r²SCAN", "starting_structure": "a measured one from the Crystallography Open Database"}, "ground_state": {"method": "r²SCAN", "program": "dft", "energy_above_hull_meV_per_atom": 0, "band_gap_eV": 5.05, "magnetic_order": "none"}, "notes_on_the_results": {"notes": ["Spin–orbit coupling doesn't change the gap in r²SCAN on this structure, and so is taken not to change HSE06's."], "on_the_method": {"known_error": "In our tests on 19 crystals other than halides to which it gave over 6 eV, HSE06 missed the measured gap, mostly an edge of absorption, by 0.65 eV on average, and was usually too narrow."}}, "run_times": {"this_property": ["HSE06 single point with band energies (24 atoms, 20 k-points, bands at 6 k-points): 24 s on 16 vCPUs (AMD EPYC).", "r²SCAN+SOC single point with band energies (24 atoms, 36 k-points, with a search for the band edges over many further k-points): 23 s on 16 vCPUs (AMD EPYC).", "Together these used 13 vCPU-minutes.", "Of these, the runs added for a study of the band edges with spin–orbit coupling (methods run: r²SCAN+SOC) used 6.1 vCPU-minutes.", "A calculation may also rest on runs that weren't added for it."]}}